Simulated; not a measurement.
{"formula": "C4H5O3F3", "space_group": "C2", "property": "electric field gradients and quadrupole couplings", "method": {"name": "r²SCAN+rVV10", "program": "dft", "known_error": "In our tests on 74 crystals, 83 quadrupole couplings of various elements lay typically 10% from the measured ones, and within 25% four times in five, though small ones can be far off."}, "notes": ["The gradients are for atoms at rest. Vzz is the tensor's principal value of largest size. A coupling is the size of eQVzz/h, for the isotope's tabulated quadrupole moment Q (Stone, IAEA, INDC(NDS)-0833, 2021). A site's number counts its element's sites in the structure's order.", "Our tests had no ²H. Where water or a CH₃, NH₃ or NH₄ group turns, a measured coupling is an average, and can be far smaller.", "The remaining notes are on the crystal's structure and ground state.", "In a crystal of molecules, the gap in r²SCAN+rVV10 was typically 35 to 45% narrower than by G₀W₀ in our tests."], "caution": "Some of these results are doubtful; see the notes after them.", "structure": {"cell": {"a": 10.397, "b": 5.823, "c": 10.226, "beta": 113.33}, "sites": [["C", "4c", 0.0574, 0, 0.2706], ["C", "4c", 0.1682, 0.7464, 0.142], ["C", "4c", 0.1726, 0.9784, 0.2156], ["C", "4c", 0.1824, 0.5027, 0.6609], ["H", "4c", 0.0436, 0.9785, 0.8181], ["H", "4c", 0.0628, 0.169, 0.3177], ["H", "4c", 0.069, 0.8689, 0.3502], ["H", "4c", 0.1581, 0.4212, 0.1701], ["H", "4c", 0.2195, 0.1325, 0.0667], ["O", "4c", 0.157, 0.5725, 0.2171], ["O", "4c", 0.1596, 0.1583, 0.119], ["O", "4c", 0.1761, 0.7358, 0.0265], ["F", "4c", 0.0808, 0.4935, 0.7112], ["F", "4c", 0.1568, 0.339, 0.5621], ["F", "4c", 0.1705, 0.7067, 0.5959]], "relaxed_in": "r²SCAN+rVV10", "starting_structure": "a measured one from the Crystallography Open Database"}, "values": {"sites": {"C1": {"Vzz_1e21_V_per_m2": 1.69, "asymmetry": 0.1}, "C2": {"Vzz_1e21_V_per_m2": 3.72, "asymmetry": 0.69}, "C3": {"Vzz_1e21_V_per_m2": 3.09, "asymmetry": 0.5}, "C4": {"Vzz_1e21_V_per_m2": -4.15, "asymmetry": 0.02}, "H1": {"Vzz_1e21_V_per_m2": 2.77, "asymmetry": 0.05, "isotope": "2H", "quadrupole_coupling_size_MHz": 0.192, "highest_NQR_line_MHz": 0.146}, "H2": {"Vzz_1e21_V_per_m2": 2.8, "asymmetry": 0.05, "isotope": "2H", "quadrupole_coupling_size_MHz": 0.193, "highest_NQR_line_MHz": 0.147}, "H3": {"Vzz_1e21_V_per_m2": 2.81, "asymmetry": 0.04, "isotope": "2H", "quadrupole_coupling_size_MHz": 0.194, "highest_NQR_line_MHz": 0.148}, "H4": {"Vzz_1e21_V_per_m2": 2.53, "asymmetry": 0.13, "isotope": "2H", "quadrupole_coupling_size_MHz": 0.175, "highest_NQR_line_MHz": 0.137}, "H5": {"Vzz_1e21_V_per_m2": 3.48, "asymmetry": 0.16, "isotope": "2H", "quadrupole_coupling_size_MHz": 0.241, "highest_NQR_line_MHz": 0.19}, "O1": {"Vzz_1e21_V_per_m2": 12.7, "asymmetry": 0.09, "Vzz_axis": "at 43° to the line to its nearest atom, an H", "isotope": "17O", "quadrupole_coupling_size_MHz": 7.89, "highest_NQR_line_MHz": 2.36}, "O2": {"Vzz_1e21_V_per_m2": -16.6, "asymmetry": 0.94, "Vzz_axis": "at 86° to the line to its nearest atom, an H", "isotope": "17O", "quadrupole_coupling_size_MHz": 10.3, "highest_NQR_line_MHz": 2.74}, "O3": {"Vzz_1e21_V_per_m2": -14.5, "asymmetry": 0.14, "Vzz_axis": "at 89° to its shortest bond (to C)", "isotope": "17O", "quadrupole_coupling_size_MHz": 8.97, "highest_NQR_line_MHz": 2.68}, "F1": {"Vzz_1e21_V_per_m2": 26.8, "asymmetry": 0.02}, "F2": {"Vzz_1e21_V_per_m2": 27.5, "asymmetry": 0.04}, "F3": {"Vzz_1e21_V_per_m2": 27.2, "asymmetry": 0.01}}}, "ground_state": {"method": "r²SCAN+rVV10", "program": "dft", "energy_above_hull_meV_per_atom": 190, "magnetic_order": "none"}, "notes_on_the_results": {"notes": ["By Löwdin's projections, O1's p orbital along the axis of Vzz holds 1.36 electrons, and the two across it 1.73 each on average; O2's p orbital along the axis of Vzz holds 1.90 electrons, and the two across it 1.49 each on average; O3's p orbital along the axis of Vzz holds 1.82 electrons, and the two across it 1.48 each on average. These counts move charge from anions to cations, so they compare only between sites with like neighbours, and to about 0.03 electron. In our tests such counts followed large changes of a gradient, but not always those of about 10%.", "Where the asymmetry is near 1, Vzz's sign and axis say little.", "The remaining notes are on the crystal's structure and ground state.", "Its volume ends 7% smaller than in the measured structure from which it began. The calculation leaves out thermal and zero-point expansion."]}, "run_times": {"this_property": ["r²SCAN+rVV10 single point with electric field gradients (30 atoms, 160 k-points): 9 s on 16 vCPUs (AMD EPYC).", "r²SCAN+rVV10 single point (30 atoms, 160 k-points): 37 s on 16 vCPUs (Intel Xeon).", "Together these used 12 vCPU-minutes."]}}